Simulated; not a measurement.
{"formula": "CdIn2NpCl8", "space_group": "P2/m", "property": "altermagnetism and spin splitting", "method": {"name": "r²SCAN+U (U = 1 eV on Np)", "program": "dft", "known_error": "Its classing of a given order agreed with a second analysis for all 137 antiferromagnets in our tests, so it is as sure as the calculated order and structure."}, "notes": ["These values belong to the calculated collinear order, which may well not be the real one, and another order would have others.", "The values leave out spin–orbit coupling.", "The remaining notes are on the crystal's structure and ground state.", "The moments on neptunium are the spins alone, without the orbital moment, which opposes the spin and is usually as large or larger. The real moments on neptunium, and their order, may be quite different, or they may vanish.", "r²SCAN+U can choose the wrong magnetic order, or give one to a crystal that really has none."], "caution": "The crystal's structure or ground state is in some doubt; see the notes after the results.", "values": {"is_altermagnet": false, "largest_spin_moment_within_a_sphere_μB": 2.9}, "structure": {"cell": {"a": 6.606, "b": 8.288, "c": 7.021, "beta": 92.52}, "sites": [["Cd", "1a", 0, 0, 0], ["In", "2l", 0.5, 0.2345, 0.5], ["Np", "1b", 0, 0.5, 0], ["Cl", "2m", 0.2031, 0, 0.2989], ["Cl", "2n", 0.2132, 0.5, 0.3204], ["Cl", "4o", 0.2295, 0.2665, 0.8708]], "relaxed_in": "r²SCAN+U (U = 1 eV on Np)", "starting_structure": "a calculated one from the Alexandria database"}, "ground_state": {"method": "r²SCAN+U", "program": "dft", "energy_above_hull_meV_per_atom": 142, "magnetic_order": "antiferromagnetic", "kind_of_order_is_decided_in_this_method": false}, "notes_on_the_results": {"notes": ["In the calculated order, spins are parallel out to 6.61 Å, and opposed in all of the Np–Np pairs at 7.02 Å and in none at 8.29 Å. The real crystal's pattern can be another.", "It isn't an altermagnet, since a translation takes one spin's atoms to the other's, which makes the two spins' bands the same at every k-point. None of the orders that were searched is one.", "The remaining notes are on the crystal's structure and ground state.", "The magnetic order is undecided, since the lowest states are too close to rank with confidence."]}}